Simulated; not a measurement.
{"formula": "Ca5Ag4", "space_group": "C2/m", "property": "orbital make-up of the electronic states", "method": {"name": "r²SCAN, with Löwdin's projections of the states", "program": "our DFT code", "known_error": "In our tests on 61 crystals, our DFT code and VASP agreed within 0.05 eV on a centre and 1 point on a share nine times in ten, but another choice of orbitals often changes a share by 10 to 60% of itself, and typically moves a centre by 0.1 eV, or by 0.3 for an early metal's d and 0.7 for a metal's p."}, "notes": ["Our DFT code projects the states on free atoms' orbitals, made orthogonal by Löwdin's method, and our own script averages over energy, so counts and shares are approximate.", "A shell's centre is the mean energy of the middle 80% of its filled states, over all its element's atoms, and its marks are the means around their 10% and 90% points. Its count includes its share of the bonds, so a formally empty shell has one too.", "Energies are from the Fermi level, and states are counted down to −12 eV. A shell may have gaps between its marks, so its centre is a mean and needn't be a level. Weight in a distant band can pull a mark far out, and the centre too.", "Densities of states are of both spins, and are converged to about 5%, except beside narrow peaks and in dips. Those at the Fermi level are averaged over about 0.1 eV, so beside a steep edge they take in its tail.", "The empty d shell of Ca is projected on for the shares, and not for the counts.", "The d shell of Ca is wide enough to take in part of the neighbours' states, so its weight at the Fermi level can be too high."], "caution": "Some of these results are doubtful; see the notes after them.", "structure": {"cell": {"a": 11.35, "b": 4.143, "c": 11.481, "beta": 106.83}, "sites": [["Ca", "2a", 0, 0, 0], ["Ca", "4i", 0.111, 0, 0.3947], ["Ca", "4i", 0.2299, 0, 0.8132], ["Ag", "4i", 0.3947, 0, 0.3957], ["Ag", "4i", 0.481, 0, 0.1888]], "relaxed_in": "r²SCAN", "starting_structure": "a calculated one from the Alexandria database"}, "values": {"filled_shells": {"Ag 4d": {"electrons_per_atom": 9.9, "centre_eV": -5.15, "lower_mark_eV": -5.7, "upper_mark_eV": -4.6}}, "states_at_the_fermi_level_per_eV_per_atom": 0.61, "mean_states_per_eV_per_atom_in_ranges_from_the_fermi_level": {"−1.5 to 0 eV": 0.41, "−0.3 to 0 eV": 0.54, "0 to 0.3 eV": 0.68, "0 to 1.5 eV": 0.84}, "shares_at_the_fermi_level_percent": {"Ca 3d": 50, "Ag 4d": 2, "the rest": 48}, "states_at_the_fermi_level_per_eV_per_atom_of_its_element": {"Ca 3d": 0.55, "Ag 4d": 0.026}}, "ground_state": {"method": "r²SCAN", "program": "our DFT code", "energy_above_hull_meV_per_atom": 29, "magnetic_order": "none"}, "notes_on_the_results": {"notes": ["Within 1.5 eV of the Fermi level the density of states, per eV and atom and averaged over about 0.1 eV, is highest (1.07) at +1.25 eV. Within 1.5 eV of the Fermi level it is lowest (0.28) at the lower end of that range.", "The rest of the states lies in shells that aren't named, such as most elements' outer s, or in no orbital, as between the atoms. At the Fermi level it is so large that the named shells are a poor description. Most metals' empty p shells aren't projected on, so their neighbours' counts and shares take in part of that weight.", "The remaining notes are on the crystal's structure and ground state.", "Another structure of this formula, one built by analogy with a form of Ca₅Au₄, in space group P2_1/c, lies 17 meV per atom below the crystal."]}, "run_times": {"this_property": ["Our DFT code, r²SCAN single point with density of states, 2 runs (9 atoms, 10×10×10 k-mesh, 17×17×17 k-mesh for the density of states): 82 s to 1.9 min each on 16 vCPUs (AMD EPYC).", "Of these, the runs added for the analysis of the shells (methods run: r²SCAN) used 22 vCPU-minutes.", "Of these, the runs added for the analysis of the Fermi level (methods run: r²SCAN) used 30 vCPU-minutes.", "A calculation may also rest on runs that weren't added for it."]}}